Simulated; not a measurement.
{"formula": "Cs3Br2F", "space_group": "Cmcm", "property": "refractive index and optical absorption", "method": {"name": "r²SCAN+rVV10 by independent particles, moved to HSE06's gap, without excitons, local fields, phonons or spin–orbit coupling", "program": "dft", "known_error": "In our tests on 54 crystals with direct gaps over 1.2 eV, it missed the refractive index measured below the gap by 3% on average, while Abbe numbers were about a quarter too high, and absorption near the edge was often only half the measured."}, "notes": ["The onsets rest on HSE06's gap, which is too narrow in such halides, and leave out excitons, which lower a real edge and so take back part of that error. In our tests on five, that gap lay from 1.5 eV under the measured edge of absorption to 0.3 above it.", "The remaining notes are on the crystal's structure and ground state.", "The gap of a halide in r²SCAN+rVV10 is typically 25 to 35% too narrow, by our tests."], "caution": "Some of these results are doubtful; see the notes after them.", "values": {"refractive_index_at_long_wavelengths": 1.63, "electronic_permittivity": 2.66, "refractive_index_at_589_nm": 1.65, "birefringence_at_long_wavelengths": 0.002, "birefringence_at_589_nm": 0.001, "abbe_number": 41, "onset_of_direct_absorption_at_1_per_μm_eV": 5.49, "onset_above_band_gap_eV": 0.42, "onset_of_direct_absorption_at_10_per_μm_eV": 6.55, "direct_absorption_at_589_nm_per_μm": 0, "efficiency_of_an_ideal_solar_cell_0.5_μm_thick_by_direct_absorption_percent": 0.0}, "structure": {"cell": {"a": 4.566, "b": 24.963, "c": 8.174}, "sites": [["Cs", "4c", 0, 0.2171, 0.25], ["Cs", "8f", 0, 0.4175, 0.0111], ["Br", "4c", 0, 0.0065, 0.25], ["Br", "4c", 0, 0.8303, 0.25], ["F", "4c", 0, 0.6535, 0.25]], "relaxed_in": "r²SCAN+rVV10", "starting_structure": "a calculated one from the Alexandria database"}, "ground_state": {"method": "r²SCAN+rVV10", "program": "dft", "energy_above_hull_meV_per_atom": 49, "magnetic_order": "none"}, "notes_on_the_results": {"notes": ["Every transition is moved up by 0.69 eV, which makes the least direct gap 5.06 eV, as in HSE06. That is also its band gap.", "The transition across r²SCAN+rVV10's least direct gap, at Γ, is weak: its Kane energy 2|p|²/m is 0.57 eV, as a mean over polarisations (0.00 along a, 0.00 along b and 1.7 along c). The first transition at that point whose mean Kane energy is 1 eV or more lies 0.35 eV higher.", "Direct absorption that is under 1 per μm, but can still matter in a thick piece, begins at the least direct gap of 5.06 eV.", "Some polarisation reaches 1 per μm at 5.13 eV, and each has done so by 5.52 eV. But they don't all reach it at once until 5.84 eV. By axis, it is first reached at 5.44 eV along a, 5.52 eV along b and 5.13 eV along c.", "Up to 12 eV, the mean ε₂, smoothed by 0.1 eV, has peaks of 3.1 at 7.8 eV, 3.0 at 8.4 eV and 2.5 at 9.8 eV.", "Spin–orbit coupling, which is left out, narrows the band gap by 0.07 eV, and may move the onsets by as much."]}, "run_times": {"this_property": ["HSE06 single point with band energies (12 atoms, 36 k-points, bands at 3 k-points): 15 s on 32 vCPUs (Intel Xeon).", "r²SCAN+rVV10 single point with independent-particle optics (12 atoms, 36 k-points, 127 bands, k·p interpolation between the k-points): 68 s on 4 vCPUs (Intel Xeon).", "r²SCAN+rVV10 single point with independent-particle optics (12 atoms, 36 k-points, 1 k-point for the optics, 36 empty bands): 41 s on 4 vCPUs (Intel Xeon).", "Together these used 15 vCPU-minutes."]}}